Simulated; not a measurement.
{"formula": "Cs4RbNaBi2", "space_group": "P-6m2", "property": "electric field gradients and quadrupole couplings", "method": {"name": "r²SCAN+rVV10", "program": "dft", "known_error": "In our tests on 74 crystals, 83 quadrupole couplings of various elements lay typically 10% from the measured ones, and within 25% four times in five, though small ones can be far off."}, "notes": ["The gradients are for atoms at rest. Vzz is the tensor's principal value of largest size. A coupling is the size of eQVzz/h, for the isotope's tabulated quadrupole moment Q (Stone, IAEA, INDC(NDS)-0833, 2021, and for Bi arXiv:2503.19488). A site's number counts its element's sites in the structure's order. The gradients are calculated with harder PAW data than usual, which can change the gradients at elements other than Bi by about a tenth.", "Spin–orbit coupling is left out, which can move the gradients at and beside Bi. In our tests it moved some heavy elements' by next to nothing, and Bi's in Bi₂Se₃ by over half.", "The remaining notes are on the crystal's structure and ground state.", "Without spin–orbit coupling, the gap in r²SCAN+rVV10 of a compound of Pb, Bi or Po can be far wider than the real one, as it is in PbTe and Bi₂Te₃.", "With spin–orbit coupling a gap in r²SCAN+rVV10 is usually too narrow, so it needn't be nearer the real one than the gap without."], "values": {"sites": {"Cs1": {"Vzz_1e21_V_per_m2": -2.78, "asymmetry": 0.0, "isotope": "133Cs", "quadrupole_coupling_size_MHz": 0.23, "highest_NQR_line_MHz": 0.049}, "Cs2": {"Vzz_1e21_V_per_m2": -3.83, "asymmetry": 0.0, "isotope": "133Cs", "quadrupole_coupling_size_MHz": 0.318, "highest_NQR_line_MHz": 0.068}, "Rb": {"Vzz_1e21_V_per_m2": 9.39, "asymmetry": 0.0, "isotope": "87Rb", "quadrupole_coupling_size_MHz": 30.3, "highest_NQR_line_MHz": 15.1}, "Na": {"Vzz_1e21_V_per_m2": 1.3, "asymmetry": 0.0, "isotope": "23Na", "quadrupole_coupling_size_MHz": 3.28, "highest_NQR_line_MHz": 1.64}, "Bi1": {"Vzz_1e21_V_per_m2": 13.4, "asymmetry": 0.0, "Vzz_axis": "along c", "isotope": "209Bi", "quadrupole_coupling_size_MHz": 136, "highest_NQR_line_MHz": 22.7}, "Bi2": {"Vzz_1e21_V_per_m2": -23.5, "asymmetry": 0.0, "Vzz_axis": "along c", "isotope": "209Bi", "quadrupole_coupling_size_MHz": 240, "highest_NQR_line_MHz": 40.0}}}, "structure": {"cell": {"a": 6.209, "c": 12.09}, "sites": [["Cs", "2g", 0, 0, 0.3355], ["Cs", "2h", "1/3", "2/3", 0.1655], ["Rb", "1e", "2/3", "1/3", 0], ["Na", "1f", "2/3", "1/3", 0.5], ["Bi", "1a", 0, 0, 0], ["Bi", "1d", "1/3", "2/3", 0.5]], "relaxed_in": "r²SCAN+rVV10", "starting_structure": "a calculated one from the Open Quantum Materials Database"}, "ground_state": {"method": "r²SCAN+rVV10", "program": "dft", "energy_above_hull_meV_per_atom": 27, "magnetic_order": "none"}, "notes_on_the_results": {"notes": ["By Löwdin's projections, Bi1's p orbital along the axis of Vzz holds 1.35 electrons, and the two across it 1.41 each on average; Bi2's p orbital along the axis of Vzz holds 1.38 electrons, and the two across it 1.34 each on average. These counts move charge from anions to cations, so they compare only between sites with like neighbours, and to about 0.03 electron. In our tests an imbalance of under 0.2 electron followed the gradient poorly.", "The remaining notes are on the crystal's structure and ground state.", "Spin–orbit coupling takes the ground state's density of states at the Fermi level from 0.00 to 0.49 per eV per atom."]}, "run_times": {"this_property": ["r²SCAN+rVV10 single point with electric field gradients (8 atoms, 108 k-points, 800 eV cutoff): 2.0 min on 4 vCPUs (Intel Xeon).", "r²SCAN+rVV10 single point (8 atoms, 108 k-points): 38 s on 4 vCPUs (Intel Xeon).", "Together these used 11 vCPU-minutes."]}}